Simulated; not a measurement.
{"formula": "Ir5Sn7", "space_group": "I4mm", "property": "surface energy and work function", "of": {"face": "(2 1 1)", "terminations": ["Sn, with IrSn at 0.42 Å beneath it as cut", "Sn, with IrSn2 at 0.78 Å beneath it as cut"]}, "method": {"name": "r²SCAN on a slab", "program": "dft", "known_error": "In our r²SCAN tests, work functions were 0.2 eV too low on average and up to 0.7 (37 faces of 16 crystals), and five elements' mean surface energies within 21% of measurement; compounds' are untested."}, "notes": ["The surface stress is rough: in our test on one face of a metal, it went from 0.8 to 1.9 N/m with the mesh and the thickness.", "The slab's two sides differ, so its energy and stress are their means, and any pair of numbers is in the order of the terminations.", "The slab is bare and stoichiometric. A learned potential (PET-OMat) chose its cut and starting positions, from which r²SCAN relaxed it, with its middle held. A reconstruction may have been missed, and no other thickness was tried.", "The values leave out spin–orbit coupling."], "values": {"mean_surface_energy_J_per_m2": 1.16, "work_function_eV": [4.6, 4.57], "mean_tensile_surface_stress_averaged_over_directions_N_per_m": 1.5, "outer_atoms_move_out_from_slab_middle_A": [{"Sn": 0.04}, {"Sn": 0.05}]}, "structure": {"cell": {"a": 8.577, "c": 6.503}, "sites": [["Ir", "2a", 0, 0, 0], ["Ir", "8d", 0.2448, 0, 0.3243], ["Sn", "2a", 0, 0, 0.5998], ["Sn", "4b", 0, 0.5, 0.085], ["Sn", "8c", 0.2149, 0.2149, 0.9937]], "relaxed_in": "r²SCAN", "starting_structure": "a calculated one from the Materials Project", "slab": {"atoms": 48, "thickness_A": 13.2, "surface_cell": {"a": 6.88, "b": 10.76, "gamma": 77.8}}}, "ground_state": {"method": "r²SCAN", "program": "dft", "energy_above_hull_meV_per_atom": 3, "magnetic_order": "none"}, "notes_on_the_results": {"notes": ["The cut breaks 15.2 Ir–Sn (2.61 to 2.84 Å), 9.7 Sn–Sn (3.12 to 3.36 Å) and 5.5 Ir–Ir (2.97 to 2.98 Å) bonds per nm², for the two new faces together.", "Another cut of this face gives 1.18 J/m², as the mean of its two sides."]}, "run_times": {"this_property": ["The learned potential PET-OMat, first guess at the structure, which DFT may not use (12 atoms): 7 s on 4 vCPUs (Intel Xeon).", "The learned potential PET-OMat, screening and relaxations of candidate slabs, 3 runs (at most 112 atoms): from 40 s (1 face) to 2.8 min (12 faces) on 16 vCPUs, summing to 4.4 min.", "r²SCAN relaxation in a fixed cell, 6 runs (cell with vacuum): from 3.7 min (24 atoms, 36 k-points, 5 steps) to 78 min (96 atoms, 12 k-points, 9 steps) on 16 vCPUs (AMD EPYC), summing to 3.0 h.", "r²SCAN single point, 11 runs: from 26 s (12 atoms, 891 k-points) to 12 min (24 atoms, 480 k-points) on 16 vCPUs, summing to 36 min.", "r²SCAN single point (96 atoms, 24 k-points, cell with vacuum): 13 min on 32 vCPUs (AMD EPYC).", "Together these used 65 vCPU-hours.", "These runs were for 6 cuts of its faces together."]}}